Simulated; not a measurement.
{"formula": "Ba12MgAu6", "space_group": "Im-3", "property": "Bader charges", "method": {"name": "r²SCAN, with Bader's analysis of the density", "program": "our DFT code", "known_error": "In our tests on over 100 crystals, our DFT code's and VASP's mean charges of an element differed by 0.01 e in the median, and by about 0.3 e at most, in perchlorates, where our DFT code's match a calculation with all the electrons."}, "notes": ["A Bader charge is not an oxidation state: in a salt it's usually smaller, and in an alloy it also counts how the atoms share the space.", "Our own script averages the atoms' charges, and gives any maximum of the density on a bond between two like atoms of a non-metal or metalloid to those atoms.", "Electrons between the atoms, as in an electride, count as an atom's unless the density has a maximum there.", "The values leave out spin–orbit coupling.", "The remaining notes are on the crystal's structure and ground state.", "r²SCAN can give a metal moments that are too large, or that the real one lacks, and can choose the wrong order."], "caution": "The crystal's structure or ground state is in some doubt; see the notes after the results.", "structure": {"cell": {"a": 11.809}, "sites": [["Ba", "24g", 0, 0.1777, 0.3117], ["Mg", "2a", 0, 0, 0], ["Au", "12e", 0.1248, 0, 0.5]], "relaxed_in": "r²SCAN", "starting_structure": "a calculated one from the Alexandria database"}, "values": {"mean_charges_e": {"Ba": 0.94, "Mg": -1.62, "Au": -1.48}, "mean_basin_volumes_Å3": {"Ba": 39.4, "Mg": 74.4, "Au": 42.7}, "electrons_outside_the_atoms_per_formula_unit": 0.72}, "ground_state": {"method": "r²SCAN", "program": "our DFT code", "energy_above_hull_meV_per_atom": 26, "magnetic_order": "ferromagnetic"}, "notes_on_the_results": {"notes": ["The density has maxima away from the nuclei, whose 0.72 electrons per formula unit belong to no atom.", "The basins leave out 2% of the cell, where the density is under 0.001 electrons per bohr³ or belongs to no atom.", "The remaining notes are on the crystal's structure and ground state.", "In its magnetic order, a distortion shifts atoms by up to 0.06 Å, which is averaged out in the structure that is given."]}, "run_times": {"this_property": ["Our DFT code, r²SCAN single point with Bader charges, with its SCF unconverged (38 atoms, 128 k-points, spin-polarised): 85 min on 16 vCPUs (Intel Xeon).", "Our DFT code, r²SCAN single point with Bader charges (38 atoms, 128 k-points, spin-polarised): 4.2 h on 32 vCPUs (Intel Xeon).", "Together these used 158 vCPU-hours."]}}